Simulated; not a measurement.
{"formula": "RhTe6Cl3", "space_group": "R-3c", "property": "band gap under pressure", "method": {"name": "r²SCAN+rVV10, from cells of slightly less and more volume with the shape and atoms relaxed, at 0 K", "program": "dft", "known_error": "In our tests of r²SCAN on nine mostly stiff crystals without moments, the gap's dE/d ln V was on average 1.0 eV from the measured one and its dE/dP 7 meV per GPa, though a soft crystal's error per GPa can be many times that."}, "notes": ["Its molecules, chains or layers are only weakly bound to one another, so the modulus, and any slope per GPa, is rough.", "The slopes leave out spin–orbit coupling, which can change them.", "The remaining notes are on the crystal's structure and ground state.", "In our tests on compounds of Rh, Ir, Pd, Pt or Au with oxygen or a halogen, the gap in r²SCAN+rVV10 was typically 30 to 50% narrower than HSE06's, which may itself be too wide.", "With spin–orbit coupling a gap in r²SCAN+rVV10 is usually too narrow, so it needn't be nearer the real one than the gap without."], "caution": "The crystal's structure or ground state is in some doubt; see the notes after the results.", "structure": {"cell": {"a": 14.403, "c": 9.692}, "sites": [["Rh", "6a", 0, 0, 0.25], ["Te", "36f", 0.0782, 0.1766, 0.0941], ["Cl", "18e", 0.7318, 0, 0.25]], "relaxed_in": "r²SCAN+rVV10", "starting_structure": "a calculated one from the Materials Project"}, "values": {"gap_slope_with_pressure_meV_per_GPa": -85.4, "gap_slope_with_log_volume_eV": 2.09, "least_direct_gap_slope_with_log_volume_eV": 1.94, "hydrostatic_bulk_modulus_GPa": 24.4}, "ground_state": {"method": "r²SCAN+rVV10", "program": "dft", "energy_above_hull_meV_per_atom": 0, "band_gap_eV": 1.29, "band_gap_with_spin_orbit_eV": 0.97, "magnetic_order": "none"}, "notes_on_the_results": {"notes": ["With 2% less and more volume (steps of 0.02 in ln V), and the shape and atoms relaxed, the pressure changes by +0.53 and −0.45 GPa, which is a bulk modulus of 24.4 GPa. Each 1% of volume changes a by 0.39% and c by 0.22%.", "The r²SCAN+rVV10 gap changes by −44 meV when squeezed and by +40 meV when stretched, so dE/d ln V is 2.09 eV and dE/dP is −85.4 meV per GPa.", "The least direct gap changes by −40 meV when squeezed and by +37 meV when stretched, so its dE/d ln V is 1.94 eV and its dE/dP is −79.3 meV per GPa.", "The remaining notes are on the crystal's structure and ground state.", "The ground state's band edges weren't searched for again with spin–orbit coupling, so its gap with that may be too wide."]}, "run_times": {"this_property": ["r²SCAN+rVV10 relaxation in a fixed cell, 7 runs (20 atoms, 80 k-points): from 12 s (1 step) to 26 s (5 steps) on 16 vCPUs (AMD EPYC), summing to 2.3 min.", "r²SCAN+rVV10 single point with band energies, 3 runs (20 atoms, 3×3×3 k-mesh): from 8 s (bands at 10 k-points) to 9 s (bands at 16 k-points) on 16 vCPUs (AMD EPYC), summing to 26 s.", "Together these used 43 vCPU-minutes."]}}